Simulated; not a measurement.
{"formula": "Hf3NiRu2GaAl2", "space_group": "Amm2", "property": "plasma frequency and Fermi velocity", "method": {"name": "r²SCAN", "program": "The DFT code and BoltzTraP2 26.3.1", "known_error": "In our tests on 28 metals, its plasma frequencies missed the measured ones by 13% in the median and were mostly too high, most of all in the magnets Fe and FeSn, at 1.7 and 2.6 times the measured."}, "notes": ["BoltzTraP2 interpolated the bands from 240 irreducible k-points. The sums over the Fermi surface are at 300 K, without spin–orbit coupling. The plasma frequency is Drude's, unscreened. All electrons are taken to have one mean free path λ, which isn't calculated. Correlations that make electrons heavier are left out."], "values": {"plasma_frequency_eV": 3.27, "rms_fermi_velocity_1e5_m_per_s": 3.48, "resistivity_times_mean_free_path_1e-16_ohm_m2": 17.4, "lowest_plasma_frequency_eV": 2.4, "highest_plasma_frequency_eV": 4.53, "resistivity_times_mean_free_path_along_best_axis_1e-16_ohm_m2": 9.28, "resistivity_times_mean_free_path_along_worst_axis_1e-16_ohm_m2": 31.8}, "structure": {"cell": {"a": 3.306, "b": 12.383, "c": 7.13}, "sites": [["Hf", "2a", 0, 0, 0], ["Hf", "4d", 0, 0.1975, 0.3947], ["Ni", "2a", 0, 0, 0.597], ["Ru", "4e", 0.5, 0.1689, 0.0933], ["Ga", "2b", 0.5, 0, 0.3421], ["Al", "4e", 0.5, 0.1249, 0.7233]], "relaxed_in": "r²SCAN", "starting_structure": "a calculated one from the Open Quantum Materials Database"}, "ground_state": {"method": "r²SCAN", "program": "dft", "energy_above_hull_meV_per_atom": 60, "magnetic_order": "none"}, "notes_on_the_results": {"notes": ["The plasma frequency is 4.53 eV along a, 2.41 along c and 2.40 along b, with a root mean square of 3.27. On their own k-mesh, these sums have 0.55 states per eV and atom at the Fermi level.", "The resistivity times λ is 9.28 × 10⁻¹⁶ Ω m² along a, 29.9 along c and 31.8 along b, with a harmonic mean of 17.4."]}, "run_times": {"this_property": ["r²SCAN single point with band energies (9 atoms, 288 k-points, bands at 100 k-points): 28 s on 4 vCPUs (AMD EPYC).", "r²SCAN single point with band energies, 2 runs (9 atoms, 288 k-points): 16 s (bands at 320 k-points) and 17 s (bands at 240 k-points) on 16 vCPUs (AMD EPYC).", "BoltzTraP2, band interpolation and Boltzmann transport, 2 runs (9 atoms, 4 bands): 3 s (100 irreducible k-points) and 3 s (240 irreducible k-points) on 4 vCPUs (Intel Xeon).", "Together these used 11 vCPU-minutes."]}}